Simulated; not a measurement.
{"formula": "C2H8Li2N10O3", "space_group": "P-1", "property": "one free layer's structure and bands, and the energy to peel it off the crystal", "method": {"name": "r²SCAN+rVV10, with HSE06 for the gap that is marked so", "program": "dft", "known_error": "In our tests its exfoliation energies lay within the wide scatter of measurements for three crystals and 35% under the one measurement for a fourth, the gaps of 11 monolayers were on average a fifth narrower than tunnelling spectra give on a substrate (which itself narrows them), and the ionisation energies of three dichalcogenides were within 0.15 eV of the usual values on a substrate, so that with the narrow gaps their affinities came out 0.4 to 0.6 eV too large, while wide-gap BN's ionisation energy was 1.5 eV too small. Those tests were all without HSE06."}, "notes": ["The layers touch through hydrogen atoms and may be held by hydrogen bonds, which hold none of the crystals in our tests.", "Here k is in the reciprocal vectors of the layer's cell.", "The layer's values leave out spin–orbit coupling.", "The shortest contact between the crystal's layers is N–H.", "The layer was relaxed with about 14 Å of vacuum between its images, keeping its symmetry, and wasn't tested for distortions or unstable vibrations. Its cell is converged to about 0.3% by its stress, with any steps made between relaxations in fixed cells.", "The space group and the ground state are the bulk crystal's, as are the sizes of the errors in the later notes, though their warnings about the method hold for the layer too.", "The remaining notes are on the crystal's structure and ground state.", "The gap in r²SCAN+rVV10 is typically 20 to 30% too narrow, by our tests."], "caution": "Some of these results are doubtful; see the notes after them.", "structure": {"free_layer": {"layer_group_in_its_standard_setting": "p-1", "cell": {"a": 7.609, "b": 9.849, "gamma": 94.36}, "columns": ["element", "x", "y", "height_Å"], "atoms": [["Li", 0.3685, 0.5642, -0.388], ["Li", 0.8944, 0.8301, -0.285], ["Li", 0.1056, 0.1699, 0.285], ["Li", 0.6315, 0.4358, 0.388], ["C", 0.0435, 0.5154, -1.981], ["C", 0.2525, 0.8401, -1.818], ["C", 0.7475, 0.1599, 1.818], ["C", 0.9565, 0.4846, 1.981], ["O", 0.7178, 0.8175, -1.745], ["O", 0.5907, 0.5532, -1.327], ["O", 0.5867, 0.27, -0.647], ["O", 0.4133, 0.73, 0.647], ["O", 0.4093, 0.4468, 1.327], ["O", 0.2822, 0.1825, 1.745], ["N", 0.0731, 0.6463, -2.491], ["N", 0.9016, 0.4336, -2.276], ["N", 0.242, 0.7063, -2.244], ["N", 0.4011, 0.9208, -1.884], ["N", 0.9226, 0.3218, -1.536], ["N", 0.3611, 0.0358, -1.268], ["N", 0.1232, 0.8997, -1.212], ["N", 0.1496, 0.4609, -1.108], ["N", 0.1984, 0.0238, -0.88], ["N", 0.0673, 0.338, -0.842], ["N", 0.9327, 0.662, 0.842], ["N", 0.8016, 0.9762, 0.88], ["N", 0.8504, 0.5391, 1.108], ["N", 0.8768, 0.1003, 1.212], ["N", 0.6389, 0.9642, 1.268], ["N", 0.0774, 0.6782, 1.536], ["N", 0.5989, 0.0792, 1.884], ["N", 0.758, 0.2937, 2.244], ["N", 0.0984, 0.5664, 2.276], ["N", 0.9269, 0.3537, 2.491], ["H", 0.0309, 0.6552, -3.446], ["H", 0.3367, 0.6836, -2.902], ["H", 0.7891, 0.8486, -2.494], ["H", 0.6592, 0.4936, -1.866], ["H", 0.6054, 0.8651, -1.808], ["H", 0.6493, 0.6443, -1.456], ["H", 0.7009, 0.2534, -1.042], ["H", 0.506, 0.1907, -0.867], ["H", 0.494, 0.8093, 0.867], ["H", 0.2991, 0.7466, 1.042], ["H", 0.3507, 0.3557, 1.456], ["H", 0.3946, 0.1349, 1.808], ["H", 0.3408, 0.5064, 1.866], ["H", 0.2109, 0.1514, 2.494], ["H", 0.6633, 0.3164, 2.902], ["H", 0.9691, 0.3448, 3.446]], "relaxed_in": "r²SCAN+rVV10"}, "bulk_crystal": {"cell": {"a": 6.665, "b": 7.668, "c": 9.929, "alpha": 83.77, "beta": 75.39, "gamma": 66.39}, "sites": [["Li", "2i", 0.0121, 0.361, 0.4263], ["Li", "2i", 0.071, 0.8625, 0.1663], ["C", "2i", 0.2975, 0.1493, 0.1122], ["C", "2i", 0.3192, 0.9457, 0.439], ["O", "2i", 0.1404, 0.5644, 0.7209], ["O", "2i", 0.2213, 0.488, 0.4188], ["O", "2i", 0.321, 0.6122, 0.1452], ["N", "2i", 0.1206, 0.1645, 0.9586], ["N", "2i", 0.1362, 0.0469, 0.6412], ["N", "2i", 0.1587, 0.0993, 0.5068], ["N", "2i", 0.1786, 0.067, 0.0734], ["N", "2i", 0.1996, 0.297, 0.9312], ["N", "2i", 0.2754, 0.8709, 0.6521], ["N", "2i", 0.3155, 0.2923, 0.0258], ["N", "2i", 0.3805, 0.1052, 0.229], ["N", "2i", 0.3922, 0.9326, 0.2958], ["N", "2i", 0.3958, 0.8021, 0.5252], ["H", "2i", 0.1513, 0.4771, 0.8014], ["H", "2i", 0.1977, 0.6582, 0.7341], ["H", "2i", 0.2752, 0.5398, 0.3295], ["H", "2i", 0.3113, 0.5099, 0.0987], ["H", "2i", 0.3568, 0.4, 0.4507], ["H", "2i", 0.4463, 0.6407, 0.0861], ["H", "2i", 0.5074, 0.1458, 0.2328], ["H", "2i", 0.4563, 0.1765, 0.7358]], "relaxed_in": "r²SCAN+rVV10", "starting_structure": "a measured one from the Crystallography Open Database"}}, "values": {"exfoliation_energy_meV_per_Å2": 33.4, "exfoliation_energy_meV_per_atom": 51, "exfoliation_energy_without_relaxing_the_layer_meV_per_Å2": 42.7, "layer_band_gap_eV": 4.82, "layer_gap_is_direct": null, "layer_least_direct_gap_eV": 4.82, "layer_least_direct_gap_at": "Γ", "layer_band_gap_hse06_eV": 5.31, "layer_ionisation_energy_eV": 5.47, "layer_electron_affinity_eV": 0.65, "layer_magnetic_order": "none", "layer_thickness_between_outermost_nuclei_Å": 6.89, "layer_strain_when_freed_percent": {"least": -2.3, "greatest": 1.0}, "layer_spacing_in_the_crystal_Å": 5.94, "shortest_contact_between_layers_Å": 1.8}, "ground_state": {"method": "r²SCAN+rVV10", "program": "dft", "energy_above_hull_meV_per_atom": 210, "magnetic_order": "none"}, "notes_on_the_results": {"notes": ["The layer changes its shape when it's freed, with atoms moving by up to 1.1 Å.", "The layer's gap comes out indirect, with its valence top at k = (0.5, 0) and its conduction bottom at Γ, but by under 0.1 eV, too little for the method to settle.", "In HSE06, by the DFT code, at the same positions and without spin–orbit coupling, the layer's gap is 5.31 eV, direct or nearly so. The crystal's gap in HSE06 is 5.20 eV.", "The lowest empty level lies so near the vacuum's that it may be a diffuse state, which spreads out from the layer's faces. Its depth, and so the gap and the affinity, can depend much on the functional."]}, "run_times": {"this_property": ["r²SCAN+rVV10 single point, 15 runs (50 atoms): from 8 s to 17 s (both of those: 45 k-points) on 16 vCPUs (AMD EPYC), summing to 3.0 min.", "r²SCAN+rVV10 relaxation in a fixed cell, 11 runs (50 atoms): from 19 s to 76 s (both of those: 9 k-points, cell with vacuum, 10 steps) on 16 vCPUs (AMD EPYC), summing to 6.5 min.", "r²SCAN+rVV10 single point with band energies, 2 runs (50 atoms, 9 k-points, cell with vacuum): 30 s (bands at 28 k-points) and 44 s (bands at 41 k-points) on 16 vCPUs (AMD EPYC).", "HSE06 single point with band energies (50 atoms, 4 k-points, bands at 1 k-point, cell with vacuum): 37 s on 32 vCPUs (AMD EPYC).", "HSE06 single point with band energies (50 atoms, 18 k-points, bands at 4 k-points): 60 s on 16 vCPUs (AMD EPYC).", "Together these used 3.5 vCPU-hours."]}}